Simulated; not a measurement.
{"formula": "NbO(AsO4)", "space_group": "P4/n", "property": "Seebeck coefficient against doping and temperature", "of": {"carriers": "electrons"}, "method": {"name": "Boltzmann equation at a constant relaxation time, on HSE06's bands with spin–orbit coupling, as our own script fitted them to its levels and r²SCAN's", "program": "The DFT code and BoltzTraP2 26.3.1", "known_error": "In our only tests with gaps over 1 eV in r²SCAN, on three oxides and TiCoSb, whose gaps reach 2.2 eV, it fell short of all 14 measured coefficients, typically by a third."}, "notes": ["BoltzTraP2 interpolated the bands from 165 k-points that symmetry leaves distinct, and misses further points near the edges by about 1 meV.", "Each mass is that of one parabolic band with as many electrons and the same conductivity or Seebeck coefficient.", "The values without an axis are for grains of all orientations side by side.", "While one sign of carrier conducts, the coefficient depends on how the relaxation time changes with energy, and not on its length. The second set of values has scattering in proportion to the density of states, which in doped crystals missed measurements by more, nearly always falling short, and sometimes had the wrong sign.", "The highest power factor is sought among the dopings of 10¹⁷ to 10²¹ per cm³ that give the coefficient the carriers' own sign, and leave the Fermi level within 0.5 eV of the gap.", "Doping only moves the Fermi level in the static crystal's bands, which is crude at 10²¹ per cm³. Phonon drag and polarons are left out, and whether the crystal can be so doped or so heated isn't calculated.", "The remaining notes are on the crystal's structure and ground state.", "In a wide-gap oxide of Ti, V, Nb, Ta, Mo or W, the gap in r²SCAN is typically 0 to 15% below the measured edge of absorption, by our tests."], "structure": {"origin_choice": 2, "cell": {"a": 6.569, "c": 4.083}, "sites": [["Nb", "2c", 0.25, 0.25, 0.2932], ["As", "2a", 0.25, 0.75, 0], ["O", "2c", 0.25, 0.25, 0.7257], ["O", "8g", 0.0464, 0.6974, 0.7675]], "relaxed_in": "r²SCAN", "starting_structure": "a calculated one, made by putting other elements into a structure from the Materials Project or the Crystallography Open Database and relaxing it with the learned potential PET-OMat"}, "values": {"net_doping_per_cm3": [1e+18, 1e+19, 1e+20, 1e+21], "seebeck_coefficient_microvolt_per_K": {"300 K": [-513, -317, -141, -35], "600 K": [-609, -412, -221, -64], "900 K": [-662, -464, -269, -93]}, "seebeck_coefficient_with_scattering_by_density_of_states_microvolt_per_K": {"300 K": [-455, -261, -93, -12], "600 K": [-546, -349, -162, -21], "900 K": [-601, -403, -210, -42]}, "seebeck_coefficient_by_axis_microvolt_per_K": {"a": {"300 K": [-514, -318, -142, -36], "600 K": [-610, -412, -222, -64], "900 K": [-662, -464, -269, -92]}, "c": {"300 K": [-502, -306, -128, -14], "600 K": [-586, -388, -197, -67], "900 K": [-655, -458, -266, -140]}}, "conductivity_over_relaxation_time_1e18_per_ohm_m_s": {"300 K": [0.035, 0.35, 3.3, 25], "600 K": [0.031, 0.31, 3.0, 22], "900 K": [0.025, 0.25, 2.5, 18]}, "conductivity_over_relaxation_time_by_axis_1e18_per_ohm_m_s": {"a": {"300 K": [0.05, 0.5, 4.8, 36], "600 K": [0.045, 0.45, 4.3, 32], "900 K": [0.037, 0.37, 3.5, 25]}, "c": {"300 K": [0.0048, 0.047, 0.43, 1.8], "600 K": [0.0037, 0.037, 0.34, 1.8], "900 K": [0.0028, 0.028, 0.26, 1.7]}}, "fermi_level_above_the_conduction_band_bottom_eV": {"300 K": [-0.09, -0.03, 0.06, 0.25], "600 K": [-0.24, -0.12, 0.02, 0.23], "900 K": [-0.42, -0.24, -0.05, 0.19]}, "conductivity_mass_in_electron_masses": {"300 K": [0.81, 0.81, 0.84, 1.1], "600 K": [0.91, 0.91, 0.94, 1.3], "900 K": [1.1, 1.1, 1.1, 1.6]}, "seebeck_mass_in_electron_masses": {"300 K": [1.2, 1.2, 1.2, 1.2], "600 K": [1.2, 1.2, 1.2, 1.1], "900 K": [1.2, 1.2, 1.2, 1.1]}, "highest_power_factor_over_relaxation_time_1e10_W_per_m_K2_s": {"300 K": 6.7, "600 K": 17, "900 K": 22}, "doping_at_that_power_factor_per_cm3": {"300 K": 1e+20, "600 K": 3e+20, "900 K": 3e+20}, "seebeck_coefficient_at_that_power_factor_microvolt_per_K": {"300 K": -127, "600 K": -153, "900 K": -174}, "gap_of_these_bands_eV": 4.84}, "ground_state": {"method": "r²SCAN", "program": "dft", "energy_above_hull_meV_per_atom": 0, "magnetic_order": "none"}, "notes_on_the_results": {"notes": ["The bands are r²SCAN's, corrected by a fit to HSE06's own levels at 39 k-points. Near the edges the fit misses a point that is left out of it by about 3 meV, on average.", "The bands have a gap of 4.84 eV, against a gap of 3.66 eV in r²SCAN with spin–orbit coupling.", "Within 0.3 eV of their bottom, the conduction bands have minima at Γ (one valley)."]}, "run_times": {"this_property": ["r²SCAN+SOC single point with band energies, 6 runs (14 atoms, 48 k-points): from 7 s (bands at 9 k-points) to 17 s (bands at 63 k-points) on 16 vCPUs (AMD EPYC), summing to 69 s.", "Gaussian-process model of a hybrid's correction to the bands, 3 runs: 1 to 2 s each on 4 vCPUs (AMD EPYC), summing to 5 s.", "HSE06+SOC single point with band energies, 2 runs (14 atoms, 36 k-points, light settings): 69 s (bands at 12 k-points) and 77 s (bands at 18 k-points) on 16 vCPUs (AMD EPYC).", "BoltzTraP2, band interpolation and Boltzmann transport (14 atoms, 17 bands, 165 irreducible k-points): 6 s on 4 vCPUs (AMD EPYC).", "BoltzTraP2, band interpolation and search for valleys (14 atoms, 17 bands, 165 irreducible k-points): 2 s on 4 vCPUs (AMD EPYC).", "Together these used 58 vCPU-minutes."]}}